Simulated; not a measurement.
{"formula": "Li4Tl3Pb", "space_group": "I4/mmm", "property": "plasma frequency and Fermi velocity", "method": {"name": "r²SCAN", "program": "The DFT code and BoltzTraP2 26.3.1", "known_error": "In our tests on 28 metals, its plasma frequencies missed the measured ones by 13% in the median and were mostly too high, most of all in the magnets Fe and FeSn, at 1.7 and 2.6 times the measured."}, "notes": ["BoltzTraP2 interpolated the bands from 1939 irreducible k-points. The sums over the Fermi surface are at 300 K, without spin–orbit coupling. The plasma frequency is Drude's, unscreened. All electrons are taken to have one mean free path λ, which isn't calculated. Correlations that make electrons heavier are left out."], "structure": {"cell": {"a": 5.006, "c": 13.421}, "sites": [["Li", "8g", 0, 0.5, 0.126], ["Tl", "2a", 0, 0, 0], ["Tl", "4e", 0, 0, 0.2505], ["Pb", "2b", 0, 0, 0.5]], "relaxed_in": "r²SCAN", "starting_structure": "a calculated one from the Alexandria database"}, "values": {"plasma_frequency_eV": 7.23, "rms_fermi_velocity_1e5_m_per_s": 10.9, "resistivity_times_mean_free_path_1e-16_ohm_m2": 11.0, "lowest_plasma_frequency_eV": 6.66, "highest_plasma_frequency_eV": 8.25, "resistivity_times_mean_free_path_along_best_axis_1e-16_ohm_m2": 9.25, "resistivity_times_mean_free_path_along_worst_axis_1e-16_ohm_m2": 12.2}, "ground_state": {"method": "r²SCAN", "program": "dft", "energy_above_hull_meV_per_atom": 3, "magnetic_order": "none"}, "notes_on_the_results": {"notes": ["The plasma frequency is 6.66 eV in the ab plane and 8.25 along c, with a root mean square of 7.23. On their own k-mesh, these sums have 0.35 states per eV and atom at the Fermi level.", "The resistivity times λ is 12.2 × 10⁻¹⁶ Ω m² in the ab plane and 9.25 along c, with a harmonic mean of 11.0.", "The remaining notes are on the crystal's structure and ground state.", "Spin–orbit coupling takes the ground state's density of states at the Fermi level from 0.30 to 0.22 per eV per atom."]}, "run_times": {"this_property": ["r²SCAN single point with band energies, 2 runs (8 atoms, 256 k-points): 9 s (bands at 60 k-points) and 16 s (bands at 117 k-points) on 4 vCPUs (Intel Xeon).", "r²SCAN single point with band energies, 7 runs (8 atoms, 256 k-points): from 5 s (bands at 320 k-points) to 21 s (bands at 1,939 k-points) on 16 vCPUs, summing to 88 s.", "BoltzTraP2, band interpolation and Boltzmann transport, 5 runs (8 atoms): from 8 s (6 bands, 330 irreducible k-points) to 26 s (6 bands, 1,939 irreducible k-points) on 4 vCPUs (AMD EPYC), summing to 70 s.", "Together these used 30 vCPU-minutes."]}}